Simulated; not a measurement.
{"reaction": "[Be(OiPr)2]2 → 2 Be(OiPr)2", "what": "Splitting the dimer of diisopropoxoberyllium, in the gas", "ligands": {"OiPr": "isopropoxo"}, "about": "Each species is calculated as one uncharged molecule in vacuum, in its lowest form found, whatever its form in a real solid, liquid or vapour. Molecules are chosen to fill series, and some have never been made.", "series": ["Splitting the dimer of M(OiPr)2, in the gas", "Splitting the dimer of BeZ2, in the gas"], "method": {"program": "The DFT code, in Gaussian basis sets, with all electrons and scalar relativity (X2C).", "structures": "Shapes, conformers and spins were searched with the learned potential OrbMol-v2. The lowest few of each spin were then relaxed in PBE0-D3(BJ), which also gave the harmonic vibrations. That used x2c-TZVPPall on C and H, and the energies' basis on other atoms.", "energies": "Single points on those structures, each with a search for lower electronic states, in x2c-TZVPPall (quadruple zeta from K on) with added diffuse functions, and with no counterpoise correction. Open shells are unrestricted, and so is a singlet where that lowers it. Each species has the spin that is lowest in ωB97M-V, which is the main method. ωB97M(2) is a double hybrid.", "CCSD(T)": "On restricted Hartree–Fock orbitals, in x2c-TZVPPall, plus MP2's change on going to x2c-QZVPPall with added diffuse functions. Hf to Hg instead have cc-pwCVTZ-PP and cc-pwCVQZ-PP, with core potentials. The valence is correlated, with any shells just under it, and the rest is frozen. It isn't extrapolated to a complete basis.", "thermal_terms": "An ideal gas at 1 bar, of rigid rotors with PBE0-D3(BJ)'s unscaled harmonic vibrations. The entropy of modes under about 100 cm⁻¹ is damped by Grimme's formula. Only one conformer counts, so entropies and free energies of floppy molecules are rough. All the methods share these terms, and the spin–orbit shift.", "charges_and_bond_orders": "Intrinsic charges and spin populations come from the DFT code's own form of intrinsic atomic orbitals, and bond orders are Wiberg–Mayer indices in similar orbitals.", "spin_orbit_coupling": "Only degenerate radicals' first-order lowering is counted, from their PBE0 orbitals, or for a free atom from the DFT code's built-in PBE atom."}, "check_against_measurements": "This reaction counts as unchecked, as the check had too few cases like it. On 20 measured enthalpies of splitting dimers (halides of Li, Na, K, Al, Ga, In, Sn and Fe, and Al2Me6), ωB97M-V is off by a mean of 5 kJ/mol (3.1%), and passes the marks that were set beforehand.", "check_of_the_search": "Of 139 random reactions that were searched again, with 2.5 times the effort and other random starts, 0 of 263 species and 2 of 32 saddles came out over 4 kJ/mol lower. The largest fall in a barrier was 41 kJ/mol (13%). The reaction enthalpies moved by a mean of 0.1 kJ/mol (0.04%). That leaves out 1 whose repeat hadn't ended.", "products_less_reactants": {"enthalpy_at_298_K_kJ_per_mol": {"ωB97M-V": 242.4, "PBE0-D3(BJ)": 245.6, "r²SCAN-D4": 244.6, "ωB97M(2)": 243.3, "CCSD(T)": 250.0}, "agreement": "The 5 values agree on its sign. They span 8 kJ/mol, or 3% of ωB97M-V's.", "its_parts_kJ_per_mol": {"ωB97M-V electronic energy": 250.7, "spin–orbit shift": 0.0, "PBE0-D3(BJ) zero-point energy": -10.7, "heating to 298 K": 2.4}, "PBE0-D3(BJ)_entropy_at_298_K_J_per_mol_K": 240, "ωB97M-V_Gibbs_energy_at_1_bar_kJ_per_mol": {"298 K": 171, "500 K": 121, "700 K": 72}, "D3(BJ)_dispersion's_part_of_PBE0's_value_kJ_per_mol": 27.9}, "ceilings_on_the_rate": {"method": "A rough ceiling, as no path was searched: the equilibrium constant, times the rate at which the two products would rejoin if every collision of hard spheres 5 Å across did so, and at most kT/h. A barrier to rejoining, a change of spin or the need to line up makes the real rate lower, perhaps by powers of ten. It's the forward rate alone, in the high-pressure limit, so a small molecule at a reactor's pressure can be far slower, and a surface far faster. The rates aren't checked against measurements, and an error of 10 kJ/mol changes one 8-fold at 300 °C. The methods share their entropies, whose error can be tenfold too, and isn't in the spread.", "200 °C": {"log10_of_the_rate_per_s": {"ωB97M-V": -4.7, "PBE0-D3(BJ)": -5.1, "r²SCAN-D4": -5.0, "ωB97M(2)": -4.8, "CCSD(T)": -5.6}, "spread_across_methods_in_powers_of_ten": 0.8, "in_ωB97M-V": {"set_by": "the products' parting", "ΔH_kJ_per_mol": 241, "log10_of_the_prefactor_of_exp(−ΔH/RT)_per_s": 21.9}}, "300 °C": {"log10_of_the_rate_per_s": {"ωB97M-V": -0.1, "PBE0-D3(BJ)": -0.4, "r²SCAN-D4": -0.3, "ωB97M(2)": -0.1, "CCSD(T)": -0.8}, "spread_across_methods_in_powers_of_ten": 0.7, "in_ωB97M-V": {"set_by": "the products' parting", "ΔH_kJ_per_mol": 240, "log10_of_the_prefactor_of_exp(−ΔH/RT)_per_s": 21.8}}, "400 °C": {"log10_of_the_rate_per_s": {"ωB97M-V": 3.2, "PBE0-D3(BJ)": 3.0, "r²SCAN-D4": 3.0, "ωB97M(2)": 3.1, "CCSD(T)": 2.6}, "spread_across_methods_in_powers_of_ten": 0.6, "in_ωB97M-V": {"set_by": "the products' parting", "ΔH_kJ_per_mol": 238, "log10_of_the_prefactor_of_exp(−ΔH/RT)_per_s": 21.7}}}, "species": [{"species": "[Be(OiPr)2]2", "name": "diisopropoxoberyllium dimer", "formula": "C12H28Be2O4", "spin": "singlet", "starts_relaxed": {"by the learned potential": 104, "by DFT, until clearly higher": 2}, "in_PBE0-D3(BJ)": {"bonds_to_the_centre": [{"ligand": "OiPr", "count": 2, "binds": "bridging", "distances_Å": {"Be–O": [1.57, 1.579]}, "sum_of_those_bonds'_orders": 0.5, "ligand's_intrinsic_charge_e": -0.79}, {"ligand": "OiPr", "count": 2, "distances_Å": {"Be–O": 1.453}, "bond_order": 0.41, "relaxed_force_constant_N_per_m": 414, "ligand's_intrinsic_charge_e": -0.83}], "angles_degrees": {"O–Be–O": [91, 131, 138]}, "distance_between_the_centres_Å": 2.199, "bond_order_between_the_centres": 0.0, "centre's_charge_e": {"intrinsic": 1.62, "Bader": 1.73}, "dipole_moment_D": 0.02, "highest_filled_level_eV": -7.23, "orbital_gap_eV": 6.93, "zero_point_energy_kJ_per_mol": 1053.9, "entropy_at_298_K_J_per_mol_K": 676, "strongest_harmonic_infrared_bands_[cm⁻¹,km/mol]": [[1067, 450], [1175, 381], [1271, 1488], [3042, 141], [3127, 202]], "atoms_Å": "Be 0.000 0.000 0.000; C -2.634 1.743 -0.897; C -1.243 2.326 -0.774; C -1.040 3.067 0.531; O -0.287 1.282 -0.876; H -2.748 1.217 -1.846; H -2.814 1.037 -0.084; H -3.387 2.531 -0.847; H -1.059 3.008 -1.611; H -1.749 3.892 0.619; H -0.030 3.474 0.591; H -1.192 2.386 1.372; C 3.580 -0.638 -0.471; C 2.294 -1.324 -0.881; C 2.394 -1.969 -2.246; O 1.238 -0.377 -0.890; H 4.403 -1.354 -0.430; H 3.833 0.141 -1.194; H 3.477 -0.178 0.514; H 2.034 -2.083 -0.137; H 2.619 -1.212 -2.999; H 3.186 -2.720 -2.258; H 1.454 -2.455 -2.511; Be 0.996 0.948 -1.716; C 2.396 2.754 -4.738; C 1.575 2.754 -3.463; C 1.952 3.919 -2.562; O 1.763 1.537 -2.801; H 2.253 3.678 -5.304; H 2.112 1.912 -5.370; H 3.456 2.655 -4.495; H 0.515 2.870 -3.743; H 1.345 3.919 -1.653; H 3.001 3.836 -2.268; H 1.808 4.877 -3.066; C 0.841 -1.350 2.830; C -0.377 -1.627 1.964; C -1.586 -1.983 2.808; O -0.685 -0.516 1.173; H 1.093 -2.212 3.451; H 1.710 -1.110 2.212; H 0.644 -0.497 3.483; H -0.148 -2.494 1.321; H -1.399 -2.868 3.419; H -1.833 -1.149 3.470; H -2.450 -2.176 2.170"}}, {"species": "Be(OiPr)2", "name": "diisopropoxoberyllium", "formula": "C6H14BeO2", "spin": "singlet", "starts_relaxed": {"by the learned potential": 32, "by DFT, until clearly higher": 3}, "in_PBE0-D3(BJ)": {"bonds_to_the_centre": [{"ligand": "OiPr", "count": 2, "distances_Å": {"Be–O": 1.415}, "bond_order": 0.44, "relaxed_force_constant_N_per_m": 404, "ligand's_intrinsic_charge_e": -0.83}], "angles_degrees": {"O–Be–O": [176]}, "centre's_charge_e": {"intrinsic": 1.65, "Bader": 1.72}, "dipole_moment_D": 1.28, "highest_filled_level_eV": -7.63, "orbital_gap_eV": 7.34, "zero_point_energy_kJ_per_mol": 521.6, "entropy_at_298_K_J_per_mol_K": 458, "strongest_harmonic_infrared_bands_[cm⁻¹,km/mol]": [[1172, 75], [1367, 162], [1568, 996], [3005, 75], [3122, 142]], "atoms_Å": "Be 0.000 0.000 0.000; C -2.269 -2.193 1.605; C -0.874 -1.661 1.873; C 0.195 -2.690 1.553; O -0.671 -0.483 1.149; H -2.369 -2.480 0.555; H -2.478 -3.069 2.223; H -3.014 -1.428 1.824; H -0.801 -1.406 2.938; H 1.189 -2.287 1.753; H 0.141 -2.974 0.497; H 0.067 -3.593 2.153; C 2.162 2.345 -1.201; C 1.836 0.940 -1.671; C 2.922 -0.050 -1.291; O 0.597 0.536 -1.165; H 3.090 2.703 -1.651; H 1.359 3.032 -1.470; H 2.280 2.362 -0.114; H 1.748 0.954 -2.765; H 2.661 -1.053 -1.632; H 3.880 0.226 -1.736; H 3.048 -0.074 -0.205"}}], "notes_on_the_results": {"remarks": ["The dimer is bridged by 2 OiPr."]}, "run_times": ["search over shapes, conformers and spins, with the learned potential OrbMol-v2, 2 runs (23 to 46 atoms): 101 to 1,519 s each on 4 vCPUs (AMD EPYC).", "PBE0-D3(BJ) relaxations and vibrations, in the DFT code (46 atoms): 741 s on 16 vCPUs (AMD EPYC).", "single points in four functionals, with PBE0's charges and bond orders, in the DFT code (46 atoms): 292 s on 16 vCPUs (AMD EPYC).", "PBE0-D3(BJ) relaxations and vibrations, in the DFT code (23 atoms): 206 s on 8 vCPUs (AMD EPYC).", "single points in four functionals, with PBE0's charges and bond orders, in the DFT code (23 atoms): 121 s on 8 vCPUs (AMD EPYC).", "CCSD(T) in a triple-zeta basis, and MP2 in a quadruple-zeta one, in the DFT code (46 atoms): 186 s on one H200.", "CCSD(T) in a triple-zeta basis, and MP2 in a quadruple-zeta one, in the DFT code (23 atoms): 307 s on 32 vCPUs (AMD EPYC)."]}